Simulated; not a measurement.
{"formula": "VB", "space_group": "Cmcm", "property": "relaxed structure and formation energy", "method": {"name": "r²SCAN", "program": "dft", "known_error": "On alloys and other crystals with few anions or none in our tests, it missed measured formation enthalpies by 0.05 eV per atom and volumes by 1.5% on average."}, "notes": ["A learned potential took the relaxation's first steps, and DFT finished it. No distortion of lower symmetry was looked for, except any that an order of spins or orbitals brings, so the crystal may be unstable against one.", "The hull is built from a list of measured and predicted phases of these elements, in the same method. Most of those were relaxed by a learned potential and then loosely by DFT, which in a few left the potential's cell as it was.", "In our tests the cohesive energies of 22 transition metals missed by 0.4 eV per atom on average, and a compound carries its elements' errors in proportion.", "The states at the Fermi level are averaged over about 0.1 eV.", "The formation energy is relative to bcc V and α-rhombohedral B."], "structure": {"cell": {"a": 3.031, "b": 8.004, "c": 2.957}, "sites": [["V", "4c", 0, 0.1476, 0.25], ["B", "4c", 0, 0.4373, 0.25]], "relaxed_in": "r²SCAN", "before_relaxation": {"source": "a measured one from the Crystallography Open Database", "space_group": "Cmcm", "cell": {"a": 3.062, "b": 8.05, "c": 2.973}, "sites": [["V", "4c", 0, 0.1475, 0.25], ["B", "4c", 0, 0.4376, 0.25]]}}, "values": {"formation_energy_eV_per_atom": -0.917, "energy_above_hull_meV_per_atom": 0, "cohesive_energy_eV_per_atom": 6.35, "band_gap_eV": 0.0, "states_at_fermi_level_per_eV_per_atom": 0.28, "unenhanced_sommerfeld_coefficient_mJ_per_K2_per_mol_of_atoms": 0.67, "density_g_per_cm3": 5.72, "volume_Å3_per_atom": 8.97, "magnetic_order": "none", "dimensions_of_bonding": 3, "is_polar": false, "nearest_neighbours_Å": {"B–B": 1.79, "V–B": 2.22}, "neighbours": {"V": "7 B (4 at 2.22, 2 at 2.26 and 1 at 2.32 Å) and 10 V at 2.68 to 3.03 Å", "B": "2 B at 1.79 Å (112° apart) and 7 V (4 at 2.22, 2 at 2.26 and 1 at 2.32 Å)"}, "lowest_mixture_of_other_formulas": [{"formula": "V5B6", "space_group": "Cmmm", "share_of_atoms": 0.688, "formation_energy_eV_per_atom": -0.891, "structure_is_from": "the Materials Project"}, {"formula": "V3B2", "space_group": "P4/mbm", "share_of_atoms": 0.312, "formation_energy_eV_per_atom": -0.796, "structure_is_from": "the Materials Project"}], "energy_above_that_mixture_meV_per_atom": -56}, "measured": ["Measured at 295 K: a = 3.062 Å, b = 8.050 Å and c = 2.973 Å (Terlan et al., Acta Crystallographica B, 2015; COD 2107291). The relaxed volume is 2.1% smaller. In the measured cell, the relaxed fractional coordinates put every atom within 0.01 Å of its measured place.", "Measured: band gap 0 eV (metallic, no gap).", "Measured: density 5.6 g/cm³ (orthorhombic, theoretical density).", "Measured: density 5.44 g/cm³ (CrB type, pycnometry).", "Measured: density 5.62 g/cm³ (X-ray density).", "Measured: formation enthalpy -138.49 kJ/mol (298 K).", "Measured: volume 9.43 Å³/atom (diffraction)."], "notes_on_the_results": {"notes": ["Another structure of this formula, one built by analogy with a form of MnB, in space group Pnma, lies 9 meV per atom above the crystal.", "The relaxed crystal is itself among the listed phases, one from the Materials Project, and the Materials Project or the COD lists a sample in its space group.", "No lower state came from starting with parallel or opposed spins.", "Its electrons could fill whole bands, but these overlap the next by at least 1.08 eV."]}, "run_times": {"relaxation_and_ground_state": ["r²SCAN single point, 10 runs: from 2 s (4 atoms, 864 k-points, light settings) to 30 s (4 atoms, 864 k-points, spin-polarised, light settings) on 4 vCPUs, summing to 1.9 min.", "r²SCAN single point (8 atoms, 486 k-points, spin-polarised, light settings): 15 s on 16 vCPUs (Intel Xeon).", "r²SCAN relaxation (4 atoms, 1,056 k-points, 5 steps): 8 s on 4 vCPUs (AMD EPYC).", "r²SCAN relaxation (4 atoms, 5,760 k-points, 6 steps): 23 s on 16 vCPUs (AMD EPYC).", "r²SCAN single point with band energies (4 atoms, 1,200 k-points, bands at 876 k-points): 17 s on 4 vCPUs (AMD EPYC).", "Together these used 19 vCPU-minutes."]}}